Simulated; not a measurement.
{"formula": "CsRbAuI", "space_group": "R3m", "property": "effective masses", "method": {"name": "r²SCAN+rVV10 without spin–orbit coupling or phonons, as the bare bands' conductivity masses, averaged over each edge's carriers at 300 K", "program": "The DFT code and BoltzTraP2 26.3.1", "known_error": "We have no test on bands as narrow as its holes', whose masses depend strongly on the functional, and whose real carriers often hop as small polarons, while in our tests the electrons' masses of 12 semiconductors were 8% off HSE06's."}, "notes": ["A carrier's mass is the harmonic mean over directions.", "The distance to the next band is the least at one k-point, among the states within 0.1 eV of the edge.", "Spin–orbit coupling on its heavy atoms can change the masses markedly.", "Coordinates of k are in the reciprocal axes of the conventional cell.", "The remaining notes are on the crystal's structure and ground state.", "In our tests on compounds of Rh, Ir, Pd, Pt or Au with oxygen or a halogen, the gap in r²SCAN+rVV10 was typically 30 to 50% narrower than HSE06's, which may itself be too wide."], "structure": {"cell": {"a": 4.957, "c": 26.65}, "sites": [["Cs", "3a", 0, 0, 0], ["Rb", "3a", 0, 0, 0.1582], ["Au", "3a", 0, 0, 0.749], ["I", "3a", 0, 0, 0.5741]], "relaxed_in": "r²SCAN+rVV10", "starting_structure": "a calculated one from the Alexandria database"}, "values": {"electron_mass_mₑ": 0.45, "electron_masses_by_direction_mₑ": {"in the ab plane": 0.53, "along c": 0.34}, "electron_density_of_states_mass_mₑ": 0.49, "effective_density_of_conduction_states_at_300_K_per_cm3": 8.6e+18, "conduction_bottom_at": "zone-boundary point k = (0, 0, 1.5)", "distance_to_the_next_conduction_band_eV": 1.41, "hole_mass_mₑ": 4.9, "hole_masses_by_direction_mₑ": {"in the ab plane": 3.6, "along c": 19}, "hole_density_of_states_mass_mₑ": 12, "effective_density_of_valence_states_at_300_K_per_cm3": 1.1e+21, "valence_top_at": "near k = (0.33, 0.33, 0.5)", "distance_to_the_next_valence_band_eV": 0.53}, "ground_state": {"method": "r²SCAN+rVV10", "program": "dft", "energy_above_hull_meV_per_atom": 98, "magnetic_order": "none"}, "run_times": {"this_property": ["r²SCAN+rVV10 single point with band energies, 4 runs (4 atoms, 50 k-points): from 6 s (bands at 1 k-point) to 21 s (bands at 158 k-points) on 4 vCPUs (Intel Xeon), summing to 47 s.", "r²SCAN+rVV10 single point with band energies, 3 runs (4 atoms, 50 k-points): from 6 s (bands at 230 k-points) to 18 s (bands at 320 k-points) on 16 vCPUs, summing to 41 s.", "BoltzTraP2, band interpolation and Boltzmann transport (4 atoms, 3 bands, 408 irreducible k-points): 19 s on 4 vCPUs (AMD EPYC).", "Together these used 15 vCPU-minutes."]}}